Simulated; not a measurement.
{"formula": "Ag7Au2In2Sn", "space_group": "Imm2", "property": "optical response and colour of a metal", "method": {"name": "r²SCAN", "program": "dft", "known_error": "In our tests on 21 metals, its reflectance near 633 nm missed the measured one by 4 percentage points in the median, but by 19 to 28 in copper, TiN and AuAl₂, and in an earlier test by 38 in VN."}, "notes": ["The spectrum is that of independent particles, without local fields or spin–orbit coupling. The free electrons' damping isn't calculated, but taken as 0.1 eV. The transitions between bands are smeared by 0.1 eV, and their lifetimes, which would smooth peaks and dips, are left out.", "A reflectance is a flat surface's at normal incidence, and the colour is that of its mirror reflection in daylight. They and ε are means over polarisations. The film is free-standing and has that mean ε, and the sunlight is AM1.5G. The sphere is far smaller than the wavelength, and a value for a range is a mean over photon energy.", "r²SCAN puts the filled d bands of Ag too high, so any transitions from them begin too low, in a true metal by some tenths of an eV.", "The lowest plasmon is taken as the first energy at which ε₁ rises through zero with an ε₂ under 2, or under 5 if that zero is sharp."], "values": {"unscreened_plasma_energy_of_free_electrons_eV": 5.99, "least_unscreened_plasma_energy_over_polarisations_eV": 4.63, "polarisation_of_plasmon_and_onset": "along a", "lowest_plasmon_eV": null, "interband_onset_eV": null, "reflectance_percent": {"450 nm": 62, "550 nm": 63, "633 nm": 71, "650 nm": 73}, "permittivity_at_633_nm": {"ε1": -13, "ε2": 13}, "interband_ε2": {"0.5 eV": 139, "0.75 eV": 71, "1 eV": 44, "1.25 eV": 27, "1.5 eV": 19, "2 eV": 12, "3 eV": 10, "5 eV": 3.6}, "plasmonic_quality_−ε1/ε2_at_633_nm": 1.0, "colour_CIELAB": {"L*": 84, "a*": 4, "b*": 2, "C*": 5}, "sunlight_absorbed_by_an_opaque_piece_percent": 25, "daylight_through_a_10_nm_film_percent": 30, "width_of_hyperbolic_range_eV": 0.0, "absorption_of_a_small_sphere_in_water_um2_per_um3": {"400 to 700 nm": 18, "700 to 1350 nm": 2.8}, "mean_interband_ε2_from_800_to_2500_nm": 52}, "structure": {"cell": {"a": 4.822, "b": 18.071, "c": 5.184}, "sites": [["Ag", "2a", 0, 0, 0], ["Ag", "4d", 0, 0.0807, 0.4977], ["Ag", "4d", 0, 0.3389, 0.1397], ["Ag", "4d", 0, 0.4173, 0.6609], ["Au", "4d", 0, 0.2465, 0.5806], ["In", "4d", 0, 0.1703, 0.0485], ["Sn", "2b", 0, 0.5, 0.1655]], "relaxed_in": "r²SCAN", "starting_structure": "a calculated one from the Alexandria database"}, "ground_state": {"method": "r²SCAN", "program": "dft", "energy_above_hull_meV_per_atom": 43, "magnetic_order": "none"}, "notes_on_the_results": {"notes": ["The free electrons' plasma energy is 5.99 eV (7.0 along a, 4.6 along b and 6.0 along c). The plasmon is given for light polarised along a, where the crystal conducts best. That polarisation's ε₁ first rises through zero at 7.72 eV, but with an ε₂ of 2.5 that is too damped to count as a plasmon. With such a loss a zero counts only if its width is under a fifth of its energy, and this one's width is more than that energy. That polarisation has no plasmon up to 22 eV.", "For light polarised along a, the ε₂ of the transitions between bands is already over 1 at 0.3 eV, the lowest energy that is looked at, so no onset is given.", "At 633 nm, depending on the polarisation, it reflects 71% along a, 68% along b and 73% along c, a contrast of 4 points by the unrounded values.", "The absorption of a small sphere of it in water has no strong, clear peak between 0.5 and 5 eV, but rises to 128 μm² per μm³ by 5 eV. The sphere's plasmon needs ε₁ near −3.5 and a small ε₂."]}, "run_times": {"this_property": ["r²SCAN single point with independent-particle optics (12 atoms, 288 k-points, 144-point k-mesh for the optics, 174 bands, k·p interpolation between the k-points): 3.6 min on 4 vCPUs (Intel Xeon)."]}}